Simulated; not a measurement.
{"formula": "Bi2Se2S", "space_group": "R3m", "property": "point defect", "of": {"defect": "Se on S's site"}, "method": {"name": "r²SCAN+rVV10 supercell at one k-point, searched from several starting structures in PBEsol, corrected for its size, and set against HSE06's band edges", "program": "VASP 6.6.1, with our DFT code for the band edges and the permittivity, and pydefect 0.10.1 for the correction"}, "notes": ["Charges from +4 to −2 were calculated, in a supercell of 50 atoms whose images lie 10.9 Å apart. There, at one mean-value k-point, away from Γ, VASP relaxed 26 defect structures with PBEsol, and then, with r²SCAN+rVV10, the best at each charge that the defect held. A relaxation stops, often at its first step in the second functional, once it is predicted to gain under 4 meV more in the first or 8 meV in the second, and that gain is counted. One that runs out of steps may have up to 50 meV left. The size correction (after Kumagai and Oba) uses a static permittivity of 13 to 83 by axis.", "The remaining notes are on the crystal's structure and ground state.", "The ground state's two gaps alone don't show whether spin–orbit coupling has inverted the bands.", "Without spin–orbit coupling, the gap in r²SCAN+rVV10 of a compound of Pb, Bi or Po can be far wider than the real one, as it is in PbTe and Bi₂Te₃.", "With spin–orbit coupling a gap in r²SCAN+rVV10 is usually too narrow, unless the bands are inverted, so it needn't be nearer the real one than the gap without."], "caution": "Some of these results are doubtful; see the notes after them.", "values": {"host_band_gap_eV": 1.11, "stable_charges": [4, 0], "further_charges_may_be_stable": true, "transition_levels": [{"charges": "+4/0", "above_valence_band_eV": 0.03, "below_conduction_band_eV": 1.08}], "formation_energy_with_fermi_level_at_valence_band_top_eV": {"+4": -0.23, "+3": 0.3, "+2": 0.23, "0": -0.11}, "formation_energy_with_fermi_level_in_mid_gap_eV": -0.11, "growth_for_these_energies": {"favours_the_defect": "most", "chemical_potentials_from_elements_at_0_K_eV": {"Se": 0.0, "S": -0.03}, "in_equilibrium_with": ["the phases into which the crystal would decompose, in its place", "solid Bi₂S₃ from the Materials Project", "solid Bi₂Se₃ from the Materials Project"]}, "capture_of_a_carrier": {"charge_before": 4, "captures": "electron", "zero_phonon_line_eV": 0.58, "relaxation_energy_eV": 0.46, "mean_phonon_energy_meV": 18, "huang_rhys_factor": 25.0, "classical_barrier_to_nonradiative_capture_eV": 0.01, "emission_peak_if_radiative_eV": null, "emission_width_at_300_K_eV": null}}, "structure": {"cell": {"a": 4.104, "c": 28.899}, "sites": [["Bi", "3a", 0, 0, 0], ["Bi", "3a", 0, 0, 0.1981], ["Se", "3a", 0, 0, 0.3876], ["Se", "3a", 0, 0, 0.5985], ["S", "3a", 0, 0, 0.8168]], "relaxed_in": "r²SCAN+rVV10", "starting_structure": "a calculated one from the Open Quantum Materials Database"}, "ground_state": {"method": "r²SCAN+rVV10", "program": "our DFT code", "energy_above_hull_meV_per_atom": 23, "magnetic_order": "none"}, "notes_on_the_results": {"notes": ["Its formation energy is below zero at every Fermi level, so either the crystal takes up this defect in bulk, or a competing phase that would limit it isn't listed.", "Aligned by the mean electrostatic potential, HSE06's valence-band top lies 0.19 eV below r²SCAN+rVV10's, and its conduction-band bottom 0.06 eV above r²SCAN+rVV10's, whose gap is 0.87 eV with the supercell's settings. These values leave out spin–orbit coupling, which narrows the ground state's gap by 0.65 eV. Unless it is said below, a deep level stays put while those edges move, so its depth changes by that edge's shift.", "The level (+4/0) takes more than one electron at once, and there the charge +3 lies 0.50 eV higher, +2 lies 0.40 eV higher and +1 lies at most 0.03 eV higher (which is what a free hole adds to the charge of 0), so the size of any negative U isn't known.", "At a charge of 0, it has 3 Bi at 2.86 Å, where S had 3 Bi at 2.75 Å. At a charge of +4, it has 1 S at 2.20 Å and 1 Se at 2.40 Å, where S had 3 Bi at 2.75 Å (of which 3 Bi are now 3.15 to 4.69 Å away), and lies 1.8 Å off the site.", "At a charge of +2 it or the atoms near it can rearrange, but the best such structure that was found misses being stable by 0.40 eV where it comes nearest: it has 1 S at 2.24 Å and 1 Bi at 2.87 Å, where S had 3 Bi at 2.75 Å (of which 2 Bi are now 2.98 to 3.83 Å away), and lies 0.9 Å off the site, and one S atom has moved 1.1 Å towards the defect's site.", "These energies put the crystal 21 meV per atom above its competing phases of other formulas, which is within the functional's error, so it is taken as level with them, which narrows the chemical potentials' range or fixes them.", "At a charge of +4 the defect can capture an electron from the conduction-band bottom, which frees 0.58 eV. The atoms then move, by 5.7 amu^½ Å in mass-weighted distance, and give 0.46 eV to phonons, so the emission peaks at 0.13 eV. Of that relaxation, 0.05 eV is the correction for the cell's size, mostly for the ions' polarisation beyond it. The motion and its forces are only those within the cell. By the forces that set off that motion, the phonons' mean energy is 18 meV, and so the Huang–Rhys factor is 25. That makes the band 0.21 eV wide at half its height in the cold, and 0.37 eV at 300 K. The two states' parabolas cross 0.01 eV up, which is the classical barrier to capture without light. Any error in HSE06's gap passes into these energies. This capture is at the level (+4/+3), 0.53 eV above the valence-band top and 0.58 eV below the conduction-band bottom. That isn't among the levels above, since the state at a charge of +3 misses being stable by 0.50 eV where it comes nearest. In that state, with one unpaired electron and 47% of the atoms' spin on two Se, it has 1 S at 2.23 Å, 1 Se at 2.81 Å and 1 Bi at 2.89 Å, where S had 3 Bi at 2.75 Å (of which 2 Bi are now 3.18 to 4.26 Å away), and lies 1.4 Å off the site, and one S atom has moved 0.7 Å towards the defect's site. Stiff modes rule the phonons' mean energy, so the Huang–Rhys factor is a lower bound. By these energies so much of what the capture frees goes to phonons that it would hardly give light, so its peak and width are only for information. In our tests in GaN, this method's emission peaks were 0.15 to 0.9 eV too low.", "That near the valence-band top, and at so high a charge, (+4/0) may not lie in the gap at all, given the error of the correction for the cell's size.", "With the Fermi level less than 0.06 eV above the valence-band top its energy is below zero, so it would form until it had pushed the Fermi level back.", "The level (+4/0) lies inside r²SCAN's own valence band, and would leave the gap if it moved with that edge to HSE06's. No charge more positive than +4 was calculated, though it may reach one, so a level may be missing, and the formation energy too high. An electron that might trap itself beside it wasn't sought. Only the nearest neighbours are listed, so longer bonds may be left out.", "The remaining notes are on the crystal's structure and ground state.", "The crystal lies 23 meV per atom above another structure of this formula, one built by analogy with a form of Bi₂Te₂S, in space group R-3m."], "on_the_method": {"known_error": "This sort of defect wasn't checked systematically, but donors' levels deeper than 0.1 eV were 0.4 eV from measured ones on average, and anion vacancies' 0.6 eV; formation energies were 0.5 eV off for Schottky and Frenkel pairs, nearly all in halides, and a like calculation of neutral oxygen vacancies was 0.8 eV off."}}, "run_times": {"this_property": ["Our DFT code, r²SCAN single point, 2 runs (5 atoms): 7 s (100 k-points) and 9 s (338 k-points) on 4 vCPUs (AMD EPYC).", "Our DFT code, r²SCAN single point with band energies, 2 runs (5 atoms, 200 k-points): 10 s (bands at 7 k-points) and 19 s (bands at 104 k-points) on 4 vCPUs (AMD EPYC).", "Our DFT code, HSE06 single point with band energies (5 atoms, 121 k-points, bands at 5 k-points): 90 s on 16 vCPUs (AMD EPYC).", "Our DFT code, r²SCAN single point with band energies (5 atoms, 144 k-points, bands at 4 k-points): 7 s on 4 vCPUs (AMD EPYC).", "Our DFT code, r²SCAN DFPT Γ-point phonons, permittivity and Born charges with their ground state (5 atoms, 200 k-points, 675-point k-mesh for the density and further k-points of its own for the field's response): 69 s on 16 vCPUs (AMD EPYC).", "pydefect, finite-size charge corrections, 27 runs: 2 to 4 s each on 4 vCPUs, summing to 71 s.", "Its runs, timed or not, include those on the perfect crystal, and any on an element, but not those behind its hull of competing phases."]}}